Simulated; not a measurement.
{"series": "AlN with n La on cation sites, in a cell of 48 formula units, with the dopants in quasi-random arrangement 3, stress-free", "what_changes": "the number n", "about": "These values are gathered from the members' own records, and the series may have further members that aren't given here. A pair of members is compared in the methods that have both. The methods disagree on it if two put it in opposite orders, each by more than any stated margin, and it's otherwise too close to tell if one is within that margin. Signs are counted likewise. A percentage is null where the mean size is within the margin. Agreement between methods doesn't show that they're right.", "quantities": [{"quantity": "the rock salt phase's energy over the wurtzite phase's, in meV per formula unit", "methods_and_checks": ["DFT, from structures that the learned potential PET-MAD proposed. Each semilocal functional has its own relaxations, and any other method is a single point on those of r²SCAN+rVV10. Rock salt's cations are always quasi-random. The nearest checks against measurements follow, for r²SCAN+rVV10. The dopant's share past which rock salt is lower than wurtzite, against where it first appears in films: 33% off on 4 values (mark 25%). This missed our marks. It's 49% against 35 to 40% in AlScN, 37% against 58% in ZnMgO, and 19% against 30% in AlCrN."], "members": [{"member": "n = 0 (Al48N48)", "r²SCAN+rVV10": 300.9, "r²SCAN": 342.2, "PBEsol": 208.7, "LDA": 194.0, "HSE06": 290.4, "RPA@r²SCAN": 313.4}, {"member": "n = 4 (Al44La4N48)", "r²SCAN+rVV10": 473.0, "r²SCAN": 506.2, "PBEsol": 357.9, "LDA": 356.6, "HSE06": 464.3}, {"member": "n = 8 (Al40La8N48)", "note": "No value, as the rock salt phase distorted past our own limit of 0.40 Å rms."}, {"member": "n = 12 (Al36La12N48)", "note": "No value, as the rock salt phase distorted past our own limit of 0.40 Å rms."}], "agreement": {"margin": 2.0, "all methods": {"on_each_member's_sign": {"agree": 2, "disagree": 0}, "on_each_pair's_order": {"agree": 1, "disagree": 0}}, "r²SCAN against r²SCAN+rVV10": {"on_each_member's_sign": {"agree": 2, "disagree": 0}, "on_each_pair's_order": {"agree": 1, "disagree": 0}, "mean_difference": 37.2, "mean_absolute_difference_as_percent_of_the_mean_size": 9.6, "mean_absolute_difference_in_changes_between_members_as_percent_of_their_mean_size": 4.7}, "PBEsol against r²SCAN+rVV10": {"on_each_member's_sign": {"agree": 2, "disagree": 0}, "on_each_pair's_order": {"agree": 1, "disagree": 0}, "mean_difference": -104.0, "mean_absolute_difference_as_percent_of_the_mean_size": 26.8, "mean_absolute_difference_in_changes_between_members_as_percent_of_their_mean_size": 13.3}, "LDA against r²SCAN+rVV10": {"on_each_member's_sign": {"agree": 2, "disagree": 0}, "on_each_pair's_order": {"agree": 1, "disagree": 0}, "mean_difference": -112.0, "mean_absolute_difference_as_percent_of_the_mean_size": 28.9, "mean_absolute_difference_in_changes_between_members_as_percent_of_their_mean_size": 5.5}, "HSE06 against r²SCAN+rVV10": {"on_each_member's_sign": {"agree": 2, "disagree": 0}, "on_each_pair's_order": {"agree": 1, "disagree": 0}, "mean_difference": -9.6, "mean_absolute_difference_as_percent_of_the_mean_size": 2.5, "mean_absolute_difference_in_changes_between_members_as_percent_of_their_mean_size": 1.0}}}, {"quantity": "the wurtzite phase's gap, in eV", "methods_and_checks": ["DFT, from structures that the learned potential PET-MAD proposed. Each semilocal functional has its own relaxations, and any other method is a single point on those of r²SCAN+rVV10. The gap counts a defect's level. The nearest checks against measurements follow. The HSE06 gap, against AlScN, AlBN, AlYN and ZnMgO films: 12% off on 13 values (mark 10%); the changes are 39% off; 7 of 8 go the right way. This missed our marks."], "members": [{"member": "n = 0 (Al48N48)", "r²SCAN+rVV10": 4.89, "r²SCAN": 4.9, "PBEsol": 4.11, "LDA": 4.42, "HSE06": 5.63, "G₀W₀@r²SCAN": 6.42}, {"member": "n = 4 (Al44La4N48)", "r²SCAN+rVV10": 3.34, "r²SCAN": 3.36, "PBEsol": 2.75, "LDA": 2.87, "HSE06": 4.19}, {"member": "n = 8 (Al40La8N48)", "r²SCAN+rVV10": 2.66, "r²SCAN": 2.68, "PBEsol": 2.12, "LDA": 2.21, "HSE06": 3.46}, {"member": "n = 12 (Al36La12N48)", "r²SCAN+rVV10": 2.25, "r²SCAN": 2.29, "PBEsol": 1.78, "LDA": 1.83, "HSE06": 3.03}], "agreement": {"margin": 0.03, "all methods": {"on_each_member's_sign": {"agree": 4, "disagree": 0}, "on_each_pair's_order": {"agree": 6, "disagree": 0}}, "r²SCAN against r²SCAN+rVV10": {"on_each_member's_sign": {"agree": 4, "disagree": 0}, "on_each_pair's_order": {"agree": 6, "disagree": 0}, "mean_difference": 0.0225, "mean_absolute_difference_as_percent_of_the_mean_size": 0.7, "mean_absolute_difference_in_changes_between_members_as_percent_of_their_mean_size": 1.0}, "PBEsol against r²SCAN+rVV10": {"on_each_member's_sign": {"agree": 4, "disagree": 0}, "on_each_pair's_order": {"agree": 6, "disagree": 0}, "mean_difference": -0.595, "mean_absolute_difference_as_percent_of_the_mean_size": 18.1, "mean_absolute_difference_in_changes_between_members_as_percent_of_their_mean_size": 11.4}, "LDA against r²SCAN+rVV10": {"on_each_member's_sign": {"agree": 4, "disagree": 0}, "on_each_pair's_order": {"agree": 6, "disagree": 0}, "mean_difference": -0.452, "mean_absolute_difference_as_percent_of_the_mean_size": 13.8, "mean_absolute_difference_in_changes_between_members_as_percent_of_their_mean_size": 2.0}, "HSE06 against r²SCAN+rVV10": {"on_each_member's_sign": {"agree": 4, "disagree": 0}, "on_each_pair's_order": {"agree": 6, "disagree": 0}, "mean_difference": 0.793, "mean_absolute_difference_as_percent_of_the_mean_size": 24.1, "mean_absolute_difference_in_changes_between_members_as_percent_of_their_mean_size": 4.1}}}, {"quantity": "the barrier to uniform reversal by the layered hexagonal structure, in meV per formula unit", "methods_and_checks": ["DFT, from structures that the learned potential PET-MAD proposed. Each semilocal functional has its own relaxations, and any other method is a single point on those of r²SCAN+rVV10. A barrier is its top over the starting state, so it leaves out the larger climb from any lower structure on the way. Barriers have no measured values. The nearest checks against measurements follow, for r²SCAN+rVV10. The steepest slope of a uniform reversal's energy against its polarisation, in stress-free cells, against alloy films' coercive fields: 4.0 times as large on 9 values (mark 50%). This missed our marks. In clamped AlScN it's 6 times. Films switch by nuclei and moving walls. That slope's relative changes, against those of coercive fields: the changes are 39% off; 12 of 14 go the right way. This met our marks."], "members": [{"member": "n = 0 (Al48N48)", "r²SCAN+rVV10": 226.2, "r²SCAN": 234.8, "PBEsol": 194.5, "LDA": 194.1, "HSE06": 223.6, "RPA@r²SCAN": 243.0}, {"member": "n = 4 (Al44La4N48)", "r²SCAN+rVV10": 285.1, "r²SCAN": 292.9, "PBEsol": 237.4, "LDA": 240.4, "HSE06": 278.9}, {"member": "n = 8 (Al40La8N48)", "r²SCAN+rVV10": 280.6, "r²SCAN": 286.8, "PBEsol": 231.9, "LDA": 234.2, "HSE06": 275.9}, {"member": "n = 12 (Al36La12N48)", "r²SCAN+rVV10": 259.3, "r²SCAN": 247.2, "PBEsol": 211.3, "LDA": 213.7, "HSE06": 252.7}], "agreement": {"margin": 2.0, "all methods": {"on_each_member's_sign": {"agree": 4, "disagree": 0}, "on_each_pair's_order": {"agree": 6, "disagree": 0}}, "r²SCAN against r²SCAN+rVV10": {"on_each_member's_sign": {"agree": 4, "disagree": 0}, "on_each_pair's_order": {"agree": 6, "disagree": 0}, "mean_difference": 2.62, "mean_absolute_difference_as_percent_of_the_mean_size": 3.3, "mean_absolute_difference_in_changes_between_members_as_percent_of_their_mean_size": 32.2}, "PBEsol against r²SCAN+rVV10": {"on_each_member's_sign": {"agree": 4, "disagree": 0}, "on_each_pair's_order": {"agree": 6, "disagree": 0}, "mean_difference": -44.0, "mean_absolute_difference_as_percent_of_the_mean_size": 16.8, "mean_absolute_difference_in_changes_between_members_as_percent_of_their_mean_size": 25.9}, "LDA against r²SCAN+rVV10": {"on_each_member's_sign": {"agree": 4, "disagree": 0}, "on_each_pair's_order": {"agree": 6, "disagree": 0}, "mean_difference": -42.2, "mean_absolute_difference_as_percent_of_the_mean_size": 16.1, "mean_absolute_difference_in_changes_between_members_as_percent_of_their_mean_size": 22.1}, "HSE06 against r²SCAN+rVV10": {"on_each_member's_sign": {"agree": 4, "disagree": 0}, "on_each_pair's_order": {"agree": 6, "disagree": 0}, "mean_difference": -5.03, "mean_absolute_difference_as_percent_of_the_mean_size": 1.9, "mean_absolute_difference_in_changes_between_members_as_percent_of_their_mean_size": 6.8}}}, {"quantity": "the barrier on the lowest free path found, in meV per formula unit", "methods_and_checks": ["DFT, from structures that the learned potential PET-MAD proposed. Each semilocal functional has its own relaxations, and any other method is a single point on those of r²SCAN+rVV10. A barrier is its top over the starting state, so it leaves out the larger climb from any lower structure on the way. On a free path the rows of atoms needn't reverse in step, so its barrier depends on the cell's size. The main method is r²SCAN+rVV10. The other methods have only the saddle that is highest in the main one. Barriers have no measured values. The nearest checks against measurements follow, for r²SCAN+rVV10. The steepest slope of a uniform reversal's energy against its polarisation, in stress-free cells, against alloy films' coercive fields: 4.0 times as large on 9 values (mark 50%). This missed our marks. In clamped AlScN it's 6 times. Films switch by nuclei and moving walls. That slope's relative changes, against those of coercive fields: the changes are 39% off; 12 of 14 go the right way. This met our marks."], "members": [{"member": "n = 0 (Al48N48)", "r²SCAN+rVV10": 95.0, "r²SCAN": 91.4, "PBEsol": 92.5, "LDA": 96.0, "HSE06": 92.0}, {"member": "n = 4 (Al44La4N48)", "r²SCAN+rVV10": 63.9, "r²SCAN": 59.6, "PBEsol": 65.0, "LDA": 68.0, "HSE06": 60.2}, {"member": "n = 8 (Al40La8N48)", "r²SCAN+rVV10": 34.9, "r²SCAN": 28.0, "PBEsol": 37.7, "LDA": 41.2, "HSE06": 26.7}, {"member": "n = 12 (Al36La12N48)", "note": "Its own record lists a doubt. In PET-MAD the free path passes through a structure 72 meV per formula unit below both polar states. The barrier that is given counts from the start, and the climb out of that structure is larger.", "r²SCAN+rVV10": 16.4, "r²SCAN": 16.7, "PBEsol": 14.6, "LDA": 14.2, "HSE06": 18.4}], "agreement": {"margin": 2.0, "all methods": {"on_each_member's_sign": {"agree": 4, "disagree": 0}, "on_each_pair's_order": {"agree": 6, "disagree": 0}}, "r²SCAN against r²SCAN+rVV10": {"on_each_member's_sign": {"agree": 4, "disagree": 0}, "on_each_pair's_order": {"agree": 6, "disagree": 0}, "mean_difference": -3.62, "mean_absolute_difference_as_percent_of_the_mean_size": 7.2, "mean_absolute_difference_in_changes_between_members_as_percent_of_their_mean_size": 8.4}, "PBEsol against r²SCAN+rVV10": {"on_each_member's_sign": {"agree": 4, "disagree": 0}, "on_each_pair's_order": {"agree": 6, "disagree": 0}, "mean_difference": -0.1, "mean_absolute_difference_as_percent_of_the_mean_size": 3.9, "mean_absolute_difference_in_changes_between_members_as_percent_of_their_mean_size": 7.1}, "LDA against r²SCAN+rVV10": {"on_each_member's_sign": {"agree": 4, "disagree": 0}, "on_each_pair's_order": {"agree": 6, "disagree": 0}, "mean_difference": 2.3, "mean_absolute_difference_as_percent_of_the_mean_size": 6.5, "mean_absolute_difference_in_changes_between_members_as_percent_of_their_mean_size": 10.8}, "HSE06 against r²SCAN+rVV10": {"on_each_member's_sign": {"agree": 4, "disagree": 0}, "on_each_pair's_order": {"agree": 6, "disagree": 0}, "mean_difference": -3.22, "mean_absolute_difference_as_percent_of_the_mean_size": 8.0, "mean_absolute_difference_in_changes_between_members_as_percent_of_their_mean_size": 11.8}}}, {"quantity": "the polarisation that reverses by the layered hexagonal structure, in μC/cm²", "methods_and_checks": ["DFT, from structures that the learned potential PET-MAD proposed. Each semilocal functional has its own relaxations, and any other method is a single point on those of r²SCAN+rVV10. The nearest checks against measurements follow, for r²SCAN+rVV10. The polarisation, against the remanent one of AlScN, AlBN, AlYN, AlGdN, GaScN and ZnMgO films: 7% off on 15 values (mark 10%); the changes are 37% off; 6 of 6 go the right way. This met our marks."], "members": [{"member": "n = 0 (Al48N48)", "r²SCAN+rVV10": 135.0, "r²SCAN": 134.7, "PBEsol": 133.8, "LDA": 136.0}, {"member": "n = 4 (Al44La4N48)", "r²SCAN+rVV10": 128.0, "r²SCAN": 127.7, "PBEsol": 126.9, "LDA": 128.9}, {"member": "n = 8 (Al40La8N48)", "r²SCAN+rVV10": 121.1, "r²SCAN": 120.7, "PBEsol": 120.0, "LDA": 122.1}, {"member": "n = 12 (Al36La12N48)", "r²SCAN+rVV10": 111.4, "r²SCAN": 111.0, "PBEsol": 110.4, "LDA": 112.2}], "agreement": {"margin": 0.3, "all methods": {"on_each_member's_sign": {"agree": 4, "disagree": 0}, "on_each_pair's_order": {"agree": 6, "disagree": 0}}, "r²SCAN against r²SCAN+rVV10": {"on_each_member's_sign": {"agree": 4, "disagree": 0}, "on_each_pair's_order": {"agree": 6, "disagree": 0}, "mean_difference": -0.35, "mean_absolute_difference_as_percent_of_the_mean_size": 0.3, "mean_absolute_difference_in_changes_between_members_as_percent_of_their_mean_size": 0.5}, "PBEsol against r²SCAN+rVV10": {"on_each_member's_sign": {"agree": 4, "disagree": 0}, "on_each_pair's_order": {"agree": 6, "disagree": 0}, "mean_difference": -1.1, "mean_absolute_difference_as_percent_of_the_mean_size": 0.9, "mean_absolute_difference_in_changes_between_members_as_percent_of_their_mean_size": 0.8}, "LDA against r²SCAN+rVV10": {"on_each_member's_sign": {"agree": 4, "disagree": 0}, "on_each_pair's_order": {"agree": 6, "disagree": 0}, "mean_difference": 0.925, "mean_absolute_difference_as_percent_of_the_mean_size": 0.7, "mean_absolute_difference_in_changes_between_members_as_percent_of_their_mean_size": 0.9}}}]}